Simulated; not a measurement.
{"formula": "NaMn(SO4)2", "space_group": "C2/m", "property": "magnetocrystalline anisotropy and orbital moments", "method": {"name": "r²SCAN with spin–orbit coupling, in the projected form, by second variation", "program": "dft", "known_error": "Our tests hardly cover such a crystal, and so don't give its error. r²SCAN has no unique form for spins that can tilt. On 60 random magnets with small cells, in the DFT code but with older PAW data and coarser k-meshes, the spin–orbit part in its multicollinear form, which we trust less, differed from the projected form's by a median of 21%, and had the other sign for 6. In the projected form, second variation came within 10% of self-consistent runs for 56 of the 58 of those that had both."}, "notes": ["These values belong to the calculated collinear order, which may well not be the real one, and another order would have others.", "In the calculated order, spins are opposed in half of the Mn–Mn pairs at 4.71 Å and in all at 5.27 Å. The real crystal's pattern can be another.", "Spin–orbit coupling is added to the collinear state by second variation. In r²SCAN the spin moments within atomic spheres are Mn ±3.28 μB. This calculation leaves out the U, so its moments and gap differ from the ground state's. Without spin–orbit coupling, and on a rough k-mesh, the gap is about 1.1 eV.", "The anisotropy is for 0 K, and includes the dipolar energy. We haven't tested the orbital moments against measurements.", "The remaining notes are on the crystal's structure and ground state.", "In our tests on oxides, the gap in r²SCAN with a U missed measured ones by 0.5 eV on average, and was about as often too wide as too narrow.", "r²SCAN+U can choose the wrong magnetic order, or give one to a crystal that really has none."], "caution": "Some of these results are doubtful; see the notes after them.", "structure": {"cell": {"a": 7.802, "b": 5.271, "c": 7.117, "beta": 93.98}, "sites": [["Na", "2a", 0, 0, 0], ["Mn", "2c", 0, 0, 0.5], ["S", "4i", 0.3638, 0, 0.7257], ["O", "4i", 0.2391, 0, 0.5541], ["O", "4i", 0.2819, 0, 0.9006], ["O", "8j", 0.0273, 0.2702, 0.2897]], "relaxed_in": "r²SCAN+U (U = 1.7 eV on Mn)", "starting_structure": "a calculated one, made by putting other elements into a structure from the Materials Project or the Crystallography Open Database and relaxing it with the learned potential PET-OMat"}, "values": {"anisotropy_constant_MJ_per_m3": 0.058, "anisotropy_energy_meV_per_magnetic_atom": 0.053, "easy_axis": "[−0.24 0.20 1]", "hard_axis": "[1 0.04 0.35]", "direction_is_clear_of_the_known_error": null, "orbital_moments_μB": {"spins along [−0.24 0.20 1]": {"Mn": -0.02}, "spins along [0.01 1 −0.11]": {"Mn": -0.019}}}, "ground_state": {"method": "r²SCAN+U", "program": "dft", "energy_above_hull_meV_per_atom": 0, "magnetic_order": "antiferromagnetic"}, "notes_on_the_results": {"notes": ["These values may be far off, even in sign, since it is an insulator whose Mn has 4 of one spin's d orbitals, and none of the other's, over 80% full.", "The easiest direction comes out as [−0.24 0.20 1]. Spins along [0.01 1 −0.11] cost 0.053 meV per magnetic atom more, and along [1 0.04 0.35], the hardest, 0.766. The barrier between the first two is K = 0.058 MJ/m³. In our tests on insulators semilocal functionals have missed by as much as this K, so which direction is easiest is in some doubt. The order has less symmetry than the crystal, and this is for the domain whose spins are reversed by the shortest step along [110] and kept by that along [1 −1 0].", "In meV per magnetic atom, the energy along [0.01 1 −0.11] less that along [−0.24 0.20 1] is made of +0.0383 from spin–orbit coupling in second variation and +0.0150 from the dipolar fields between the atoms (without a sample's shape). Half the change in each element's spin–orbit energy is Na +0.0000, Mn +0.0456, S −0.0012, O −0.0060. That splits what two elements cause together equally between them, and would add up to the first part if second order were exact.", "Orbital moments are means over a site's atoms, projected on orthogonalised (Löwdin) atomic orbitals, in second variation, and positive where parallel to the atom's spin.", "The dipolar part is summed over the spin density of the run without spin–orbit coupling. It leaves out each atom's field on itself, taking an atom to be all the points that lie nearest to it. With touching spheres as the atoms, it would be +0.0143 meV per magnetic atom, in place of +0.0150.", "In its projected form, r²SCAN sees the spin density only along the direction that is being tested, so a tilt of the spins away from that direction has no exchange field.", "The finest k-mesh has 360 points, with a smearing of 0.05 eV. The directions are compared by their free energies at that smearing. The PAW data and the cutoff, of 594 eV, are the defaults of the DFT code."]}, "run_times": {"this_property": ["r²SCAN single point (24 atoms, 45 k-points, spin-polarised): 90 s on 4 vCPUs (Intel Xeon).", "NumPy and SciPy, dipolar sum over the spin density: 50 s on 4 vCPUs (Intel Xeon).", "r²SCAN single point with force-theorem magnetic anisotropy, continued from the converged state (24 atoms, 45 k-points, 360-point k-mesh for the non-self-consistent bands, spin-polarised): 16 min on 4 vCPUs (Intel Xeon).", "Together these used 74 vCPU-minutes."]}}